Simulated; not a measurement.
{"formula": "ZrTiZnIn", "space_group": "P4mm", "property": "orbital make-up of the electronic states", "method": {"name": "r²SCAN, with Löwdin's projections of the states", "program": "our DFT code", "known_error": "In our tests on 61 crystals, our DFT code and VASP agreed within 0.05 eV on a centre and 1 point on a share nine times in ten, but another choice of orbitals often changes a share by 10 to 60% of itself, and typically moves a centre by 0.1 eV, or by 0.3 for an early metal's d and 0.7 for a metal's p."}, "notes": ["Our DFT code projects the states on free atoms' orbitals, made orthogonal by Löwdin's method, and our own script averages over energy, so counts and shares are approximate.", "A shell's centre is the mean energy of the middle 80% of its filled states, over all its element's atoms, and its marks are the means around their 10% and 90% points. Its count includes its share of the bonds, so a formally empty shell has one too.", "In our tests against measurement (in arXiv:1505.05245 and arXiv:2007.11150), r²SCAN put the d states of Zn and Cd 1.6 to 3.2 eV too high.", "Energies are from the Fermi level, and states are counted down to −17 eV. A shell may have gaps between its marks, so its centre is a mean and needn't be a level. Weight in a distant band can pull a mark far out, and the centre too.", "Densities of states are of both spins, and are converged to about 5%, except beside narrow peaks and in dips. Those at the Fermi level are averaged over about 0.1 eV, so beside a steep edge they take in its tail.", "The rest of the states lies in shells that aren't named, such as most elements' outer s, or in no orbital, as between the atoms. Most metals' empty p shells aren't projected on, so their neighbours' counts and shares take in part of that weight.", "These states are calculated without spin–orbit coupling, which would split In 5p.", "The remaining notes are on the crystal's structure and ground state.", "r²SCAN can give a metal moments that are too large, or that the real one lacks, and can choose the wrong order."], "caution": "The crystal's structure or ground state is in some doubt; see the notes after the results.", "values": {"filled_shells": {"Zr 4d": {"electrons_per_atom": 3.4, "centre_eV": -1.56, "lower_mark_eV": -4.7, "upper_mark_eV": -0.3}, "Ti 3d": {"electrons_per_atom": 3.0, "centre_eV": -1.44, "lower_mark_eV": -3.9, "upper_mark_eV": -0.3}, "Zn 3d": {"electrons_per_atom": 9.9, "centre_eV": -7.18, "lower_mark_eV": -7.4, "upper_mark_eV": -7.0}, "In 5s": {"electrons_per_atom": 1.1, "centre_eV": -6.2, "lower_mark_eV": -8.8, "upper_mark_eV": -2.7}, "In 5p": {"electrons_per_atom": 2.4, "centre_eV": -3.0, "lower_mark_eV": -7.0, "upper_mark_eV": -0.8}}, "states_at_the_fermi_level_per_eV_per_atom": 0.54, "mean_states_per_eV_per_atom_in_ranges_from_the_fermi_level": {"−1.5 to 0 eV": 0.8, "−0.3 to 0 eV": 0.65, "0 to 0.3 eV": 0.46, "0 to 1.5 eV": 0.74}, "shares_at_the_fermi_level_percent": {"Zr 4d": 46, "Ti 3d": 34, "In 5p": 7, "In 5s": 1, "Zn 3d": 1, "the rest": 11}, "states_at_the_fermi_level_per_eV_per_atom_of_its_element": {"Zr 4d": 1.01, "Ti 3d": 0.75, "Zn 3d": 0.014, "In 5s": 0.015, "In 5p": 0.15}}, "structure": {"cell": {"a": 3.011, "c": 8.284}, "sites": [["Zr", "1a", 0, 0, 0], ["Ti", "1a", 0, 0, 0.4531], ["Zn", "1b", 0.5, 0.5, 0.2365], ["In", "1b", 0.5, 0.5, 0.715]], "relaxed_in": "r²SCAN", "starting_structure": "a calculated one from the Alexandria database"}, "ground_state": {"method": "r²SCAN", "program": "our DFT code", "energy_above_hull_meV_per_atom": 57, "magnetic_order": "ferromagnetic", "kind_of_order_is_decided_in_this_method": false}, "notes_on_the_results": {"notes": ["Within 1.5 eV of the Fermi level the density of states, per eV and atom and averaged over about 0.1 eV, is highest (1.15) at +1.35 eV. Within 1.5 eV of the Fermi level it is lowest (0.44) at +0.20 eV.", "The remaining notes are on the crystal's structure and ground state.", "The magnetic order is undecided, since the lowest states are too close to rank with confidence."]}, "run_times": {"this_property": ["Our DFT code, r²SCAN single point with density of states (4 atoms, 720 k-points, 3,872-point k-mesh for the density of states, spin-polarised): 1.8 min on 4 vCPUs (AMD EPYC)."]}}